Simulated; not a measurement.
{"formula": "CuAl2O4", "space_group": "Fd-3m", "property": "an error bar on a formation energy", "method": {"name": "BEEF-vdW's ensemble, starting from the crystal as relaxed in r²SCAN", "program": "VASP 6.6.1", "settings": {"compare": "elements"}, "run_in": "BEEF-vdW", "as_run": ["Energies in BEEF-vdW, by VASP. Each spread is one standard deviation over its ensemble of functionals, with the structures and densities held.", "The crystal was relaxed again in BEEF-vdW, from its ground state's magnetic order, and its volume grew by 4.1%."], "by_quantity": ["formation energy: BEEF-vdW, with its ensemble's spread"], "in_general": "The crystal, its elements and competing phases are relaxed in BEEF-vdW, which has an ensemble of variants (Wellendorff et al., 2012). All variants are GGAs with the same dispersion, so their spread misses shared errors. Of our 124 nonmagnetic compounds, 65% had a measured enthalpy within one spread. BEEF-vdW's formation enthalpies averaged 0.18 eV per atom too shallow for insulators, 0.12 for carbides, nitrides and borides, and about right for intermetallics. VASP gives the energies, their parts, forces and stresses, and ASE makes the ensemble's members from the parts. Our own scripts step the structures to their minima, take differences between phases, and work out the members' spread and shares.", "caveats": ["It is calculated as a normal spinel, with all the Cu on the tetrahedral sites. Real samples are partly inverted."]}, "notes": ["Energies in BEEF-vdW, by VASP. Each spread is one standard deviation over its ensemble of functionals, with the structures and densities held.", "It wasn't set against any competing phase.", "All the ensemble's functionals are GGAs, so its spread leaves out what a U or exact exchange would do to d or f electrons with moments. Our 124 test compounds had no moments."], "values": {"formation_energy_in_BEEF-vdW_in_eV_per_atom": -2.256, "spread_of_the_formation_energy_over_BEEF-vdW's_ensemble_in_eV_per_atom": 0.318}, "structure": {"origin_choice": 2, "cell": {"a": 8.081}, "sites": [["Cu", "8a", 0.125, 0.125, 0.125], ["Al", "16d", 0.5, 0.5, 0.5], ["O", "32e", 0.2643, 0.2643, 0.2643]], "relaxed_in": "r²SCAN", "starting_structure": "a calculated one from the Materials Project"}, "notes_on_the_results": {"notes": ["The crystal was relaxed again in BEEF-vdW, from its ground state's magnetic order, and its volume grew by 4.1%.", "Formation energy: −2.256 eV per atom, with a spread of 0.318, from fcc Cu (space group Fm-3m), fcc Al (space group Fm-3m) and O₂ molecules."], "on_the_method": {"uncertainty_of_the_calculation": {"formation energy": "0.32 eV per atom"}}}, "run_times": {"this_calculation": ["VASP, BEEF-vdW single point, 2 runs (28 atoms, spin-polarised): 39 s (25 k-points, light settings) and 5.2 min (196 k-points) on 32 vCPUs (Intel Xeon).", "The learned potential PET-OMat, finite-difference Hessian to precondition DFT's relaxation, 2 runs (28 atoms): 10 to 16 s each on 4 vCPUs (AMD EPYC).", "VASP, BEEF-vdW relaxation, 2 runs (28 atoms, spin-polarised): 13 min (196 k-points, 3 steps) and 24 min (108 k-points, 7 steps) on 32 vCPUs (AMD EPYC).", "VASP, BEEF-vdW single point with its error ensemble (28 atoms, 196 k-points, spin-polarised): 3.2 min on 32 vCPUs (Intel Xeon).", "VASP, BEEF-vdW single point with its error ensemble, 3 runs: from 12 s (1 atom, 20×20×20 k-mesh) to 4.4 min (2 atoms, 1 k-point, spin-polarised) on 16 vCPUs (AMD EPYC), summing to 4.9 min.", "Together these used 26 vCPU-hours."]}}